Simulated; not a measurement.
{"formula": "SrAg2SnSeS3", "space_group": "P1", "property": "Pockels effect", "method": {"name": "r²SCAN perturbation theory for χ⁽²⁾, the Raman tensors and the Born charges, and r²SCAN+rVV10 finite displacements for the vibrations at Γ, in a clamped cell at 0 K and at low optical frequency", "program": "The DFT code, with our own scripts for combining those by Veithen, Gonze and Ghosez's formula", "known_error": "In our tests on three crystals whose gaps in r²SCAN are under 1.5 eV, CdSe's r was 0.9 times the measured one, GaAs's 1.4 times, and CuCl's had the wrong sign."}, "notes": ["r is in Voigt's notation, with x along a and y in the plane of a and b. Symmetry gives the entries that aren't listed, and all change sign in the inverted crystal.", "Each largest value is over all polarisations of the light and directions of the field. The field's sense, which isn't given, is the one that makes r positive, and its parts' signs follow that.", "A field E changes the refractive index n by −n³rE/2.", "The electrons' and the ions' parts are given for the six largest entries only.", "Where a cation has a lone pair, as Pb, Bi and Sn can, r²SCAN can greatly overstate the polar distortion, as it did in PbTiO₃ and Sn₂P₂S₆.", "The values leave out spin–orbit coupling.", "The remaining notes are on the crystal's structure and ground state.", "r²SCAN+rVV10 puts Cu's and Ag's filled d levels too high, so such a compound's gap is typically 0.6 to 1.1 eV too narrow, and can close."], "structure": {"cell": {"a": 6.285, "b": 6.317, "c": 6.347, "alpha": 111.69, "beta": 113.09, "gamma": 103.3}, "sites": [["Ag", "1a", 0, 0, 0], ["Ag", "1a", 0.3934, 0.3636, -0.0029], ["Sr", "1a", 0.193, 0.6754, 0.5077], ["Sn", "1a", 0.6808, 0.1618, 0.4901], ["Se", "1a", 0.0678, 0.551, 0.9087], ["S", "1a", 0.3046, 0.1856, 0.489], ["S", "1a", 0.6654, 0.1482, 0.1009], ["S", "1a", 0.7125, 0.7953, 0.5051]], "relaxed_in": "r²SCAN+rVV10", "starting_structure": "a calculated one from the Open Quantum Materials Database"}, "values": {"largest_r_pm_per_V": 4.03, "largest_n3r_pm_per_V": 68.9, "largest_n3r_over_the_permittivity_along_the_field_pm_per_V": 5.07, "of_the_largest_r": {"light_polarised": "at θ = 41° from z and φ = 58° from x", "field": "at θ = 27° from z and φ = 70° from x", "electrons_part_pm_per_V": 0.92, "ions_part_pm_per_V": 3.12, "clamped_permittivity_along_the_field": 15.9, "vibrations_that_give_most": [{"frequency_cm-1": 228, "part_pm_per_V": -1.29, "kinetic_energy": "50% on Se, 28% on Sn and 17% on S"}, {"frequency_cm-1": 251, "part_pm_per_V": 1.13, "kinetic_energy": "65% on S, 16% on Ag and 16% on Se"}, {"frequency_cm-1": 49, "part_pm_per_V": 0.82, "kinetic_energy": "61% on Ag, 12% on Sn and 10% on S"}]}, "of_the_largest_n3r_over_the_permittivity": {"light_polarised": "at θ = 32° from z and φ = −124° from x", "field": "at θ = 45° from z and φ = −129° from x", "refractive_index": 2.594, "r_pm_per_V": 3.52, "electrons_part_pm_per_V": 0.84, "ions_part_pm_per_V": 2.68, "clamped_permittivity_along_the_field": 12.1, "vibrations_that_give_most": [{"frequency_cm-1": 228, "part_pm_per_V": 0.88, "kinetic_energy": "50% on Se, 28% on Sn and 17% on S"}, {"frequency_cm-1": 47, "part_pm_per_V": 0.68, "kinetic_energy": "57% on Ag, 18% on Se and 17% on Sr"}]}, "r_pm_per_V": {"r43": -3.07, "r32": -1.96, "r53": -1.94, "r11": 1.7, "r62": -1.68, "r22": 1.6, "r21": -1.39, "r31": -1.23, "r13": 0.51, "r42": -0.51, "r41": 0.34, "r23": -0.2, "r61": -0.1, "r51": 0.08, "r63": 0.08, "r52": -0.07, "r12": 0.05, "r33": -0.04}, "electrons_parts_pm_per_V": {"r43": -0.78, "r32": -0.67, "r53": -0.2, "r11": 0.27, "r62": -0.31, "r22": 0.19}, "ions_parts_pm_per_V": {"r43": -2.29, "r32": -1.29, "r53": -1.73, "r11": 1.43, "r62": -1.37, "r22": 1.41}, "refractive_indices_for_light_polarised": {"at θ = 88° from z and φ = −131° from x": 2.401, "at θ = 55° from z and φ = 137° from x": 2.635, "at θ = 36° from z and φ = −38° from x": 2.721}}, "ground_state": {"method": "r²SCAN+rVV10", "program": "dft", "energy_above_hull_meV_per_atom": 29, "magnetic_order": "none"}, "notes_on_the_results": {"notes": ["The electrons' response keeps r²SCAN's own gap, which is about 0.4 eV on its k-mesh, though a mesh can miss the band edges. The cell is clamped, as above its acoustic resonances, so the part that a piezoelectric strain adds is left out.", "The product n³r is largest for about the same light and field as r."]}, "run_times": {"this_property": ["r²SCAN DFPT Raman tensors and χ⁽²⁾ with their ground state (8 atoms, 4×4×4 k-mesh, 7×7×7 k-mesh for the density and further k-points of its own for the field's response): 11 min on 16 vCPUs (Intel Xeon).", "r²SCAN+rVV10 finite-difference Γ-point phonons with their ground state (8 atoms, 5×5×5 k-mesh): 3.6 min on 16 vCPUs (Intel Xeon).", "r²SCAN DFPT permittivity and Born charges with their ground state (8 atoms, 5×5×5 k-mesh, further k-points of its own for the field's response): 54 s on 16 vCPUs (AMD EPYC).", "Together these used 4.2 vCPU-hours."]}}